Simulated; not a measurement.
{"formula": "GeS", "space_group": "Pnma", "property": "the electronic and static permittivities, Born charges and optical vibrations at Γ", "method": {"name": "the dielectric response, starting from the crystal as relaxed in r²SCAN+rVV10", "program": "our DFT code", "run_in": "r²SCAN+rVV10", "as_run": ["Our DFT code calculated the response to a field by perturbation theory in r²SCAN, and the vibrations at Γ from displacements in r²SCAN+rVV10, for the relaxed crystal."], "by_quantity": ["birefringence: r²SCAN, of the electrons alone, at long wavelengths; in size", "electronic permittivity: r²SCAN", "refractive index: r²SCAN, of the electrons alone, at long wavelengths"], "in_general": "Perturbation theory gives the electronic permittivity and, except in most magnets, the Born charges. Where it can't take the ground state's functional, another stands in. Harmonic vibrations give the ions' part. Against measurements, r²SCAN's electronic permittivity was typically 5% off (HSE06's 2%), at worst 31% high or 66% low, and the top frequency 3%. Across 120 crystals, r²SCAN's static permittivity was typically 4% off below 20, and 21% above. Our DFT code gives the electrons' response and force constants. A repeat uses VASP. Our own scripts take slopes where runs give only forces or Berry phases, impose symmetry and sum rules, find the modes, and apply Gonze and Lee's formulas.", "caveats": ["In our tests r²SCAN's ε∞ was 7% above measurement in GaAs, but 29% in Cu₂O, whose band edge has d states."]}, "notes": ["Our DFT code calculated the response to a field by perturbation theory in r²SCAN, and the vibrations at Γ from displacements in r²SCAN+rVV10, for the relaxed crystal."], "caution": "Some of these results are doubtful; see the notes after them.", "structure": {"cell": {"a": 10.574, "b": 3.604, "c": 4.424}, "sites": [["Ge", "4c", 0.1244, 0.25, 0.1302], ["S", "4c", 0.3476, 0.25, 0.9902]], "relaxed_in": "r²SCAN+rVV10", "starting_structure": "a measured one from the Crystallography Open Database"}, "values": {"electronic_permittivity": "10.64 (in r²SCAN)", "static_permittivity": 18.0, "refractive_index": "3.261 (in r²SCAN)", "birefringence": "0.127 (in r²SCAN)", "lowest_optical_vibration_at_Γ_in_cm⁻¹": 44, "highest_vibration_at_Γ_without_the_longitudinal_shift_in_cm⁻¹": 338, "highest_vibration_at_Γ_with_the_longitudinal_shift_in_cm⁻¹": 338}, "notes_on_the_results": {"notes": ["Electronic permittivity ε∞, with the ions held: 10.69 along a, 11.02 along b and 10.19 along c, with a mean of 10.64. Well below the gap and above the vibrations, the mean gives a refractive index of 3.261, and the birefringence is 0.127. Light that passes straight through the layers has indices of 3.193 and 3.320, which differ by 0.127. In r²SCAN, whose gaps are usually too narrow, the least direct gap is only 1.29 eV, so the index and the figures that follow from it may be too large. In our tests r²SCAN's ε∞ was 7% above measurement in GaAs, but 29% in Cu₂O, whose band edge has d states.", "Born charges in e, as means over directions: Ge +2.71 (principal values +2.26, +2.91 and +2.95), S −2.71 (principal values −3.49, −2.95 and −1.68).", "Static permittivity, with the ions free and the cell held: 17.2 along a, 20.3 along b and 16.4 along c, with a mean of 18.0. For a field straight across the layers it is 17.2. Of the 7.33 that the ions add to the mean, 3.09 comes from the vibration at 222 cm⁻¹ (kinetic energy 69% S and 31% Ge), 1.73 from that at 253 cm⁻¹ (70% S and 30% Ge) and 1.47 from that at 280 cm⁻¹ (73% S and 27% Ge). The lowest vibration that adds 0.1 or more is at 114 cm⁻¹ (74% Ge and 26% S), and adds 0.58. The polar vibrations' mean frequency, weighted by what each adds and taken over inverse squares, is 206 cm⁻¹.", "Optical vibrations at Γ, without the longitudinal shift, run from 44 to 338 cm⁻¹, and number 21. The lowest one's kinetic energy is 72% Ge and 28% S, and the highest one's 74% S and 26% Ge. With the field that a long polar wave brings, the polar vibrations reach 336 cm⁻¹ at most, so the highest frequency is still the 338 of one that isn't polar."], "on_the_method": {"caveats": ["In r²SCAN, whose gaps are usually too narrow, the least direct gap is only 1.29 eV, so the index and the figures that follow from it may be too large."]}}, "run_times": {"this_calculation": ["Our DFT code, r²SCAN+rVV10 finite-difference Γ-point phonons with their ground state (8 atoms, 120 k-points): 61 s on 16 vCPUs (Intel Xeon).", "Our DFT code, r²SCAN DFPT permittivity and Born charges with their ground state (8 atoms, 120 k-points, 288-point k-mesh for the field's response in a reduced basis, 1,024-point k-mesh for the sum of the electric susceptibility): 4.6 min on 16 vCPUs (Intel Xeon).", "Together these used 89 vCPU-minutes."]}}